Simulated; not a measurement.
{"formula": "Ce6WO12", "space_group": "R-3", "property": "relaxed structure and formation energy", "method": {"name": "r²SCAN+U (U = 1 eV on Ce and 3 eV on W)", "program": "dft", "known_error": "On oxides and halides of Ce and uranium in our tests, it missed measured formation enthalpies by 0.04 eV per atom on average."}, "notes": ["A learned potential took the relaxation's first steps, and DFT finished it. No distortion of lower symmetry was looked for, except any that an order of spins or orbitals brings, so the crystal may be unstable against one.", "The values with spin–orbit coupling rest on a further run, with no atom moved and the spins started along c. All the others leave it out.", "The hull is built from a list of measured and predicted phases of these elements, in the same method. Most of those were relaxed by a learned potential and then loosely by DFT, which in a few left the potential's cell as it was.", "The energies of the metals with a U, and of O₂, F₂ and Cl₂, each have a shift that is fitted to measured formation enthalpies.", "The states at the Fermi level are averaged over about 0.1 eV.", "A label such as O1 counts that element's sites, in the structure's order.", "The formation energy is relative to Ce's fitted energy, W's fitted energy and O₂'s fitted energy.", "Our list of phases has no other structure of this formula, so none was compared.", "The electrons with a U may settle in several states, and this is the lowest that a search found in this cell. The moment on Ce is the spin alone, without the orbital moment, which opposes the spin and is usually larger.", "The formation energy isn't corrected for spin–orbit coupling.", "The magnetic orders were compared without spin–orbit coupling, which is strong on W, and can change which is lowest.", "r²SCAN+U can choose the wrong magnetic order, or give one to a crystal that really has none."], "caution": "Some of these results are doubtful; see the notes after them.", "structure": {"cell": {"a": 10.179, "c": 9.675}, "sites": [["Ce", "18f", 0.0484, 0.256, 0.6532], ["W", "3a", 0, 0, 0], ["O", "18f", 0.0359, 0.2254, 0.4021], ["O", "18f", 0.0409, 0.1869, 0.8952]], "relaxed_in": "r²SCAN+U (U = 1 eV on Ce and 3 eV on W)", "before_relaxation": {"source": "a calculated one from the Alexandria database", "space_group": "R-3", "cell": {"a": 10.219, "c": 9.516}, "sites": [["Ce", "18f", 0.05, 0.257, 0.6579], ["W", "3a", 0, 0, 0], ["O", "18f", 0.0355, 0.2225, 0.3995], ["O", "18f", 0.0392, 0.2083, 0.8959]]}}, "values": {"formation_energy_eV_per_atom": -3.569, "energy_above_hull_meV_per_atom": 8, "band_gap_eV": 0.0, "states_at_fermi_level_per_eV_per_atom": 0.96, "unenhanced_sommerfeld_coefficient_mJ_per_K2_per_mol_of_atoms": 2.27, "density_g_per_cm3": 6.98, "volume_Å3_per_atom": 15.23, "magnetic_order": "ferromagnetic", "kind_of_order_is_decided_in_this_method": false, "net_moment_μB_per_formula_unit": 6.0, "band_gap_with_spin_orbit_eV": 0.0, "states_at_fermi_level_with_spin_orbit_per_eV_per_atom": 0.97, "dimensions_of_bonding": 3, "is_polar": false, "nearest_neighbours_Å": {"W–O": 2.01, "Ce–O": 2.28}, "neighbours": {"Ce": "7 O at 2.28 to 2.65 Å", "W": "6 O at 2.01 Å [WO₆ octahedron, angles 83 to 97°]", "O1": "4 Ce at 2.28 to 2.44 Å", "O2": "1 W at 2.01 Å and 3 Ce (1 at 2.43, 1 at 2.52 and 1 at 2.65 Å)"}, "shortest_distances_of_other_pairs_Å": {"Ce–W": 3.71, "Ce–Ce": 3.72}, "lowest_mixture_of_other_formulas": [{"formula": "Ce11O20", "space_group": "P-1", "share_of_atoms": 0.753, "formation_energy_eV_per_atom": -3.804, "structure_is_from": "the Materials Project"}, {"formula": "Ce2WO6", "space_group": "P2_12_12_1", "share_of_atoms": 0.219, "formation_energy_eV_per_atom": -3.26, "structure_is_by_analogy": true}, {"formula": "W", "share_of_atoms": 0.028}], "energy_above_that_mixture_meV_per_atom": 8}, "notes_on_the_results": {"notes": ["One compound that might be among its lowest competing phases, Ce₁₆O₂₇ (from the Materials Project, space group P1, with 86 atoms in its primitive cell), went uncalculated, so the energy above the hull may be too low.", "Through its 7 O, Ce shares edges with 8 Ce and 1 W, and corners with 2 Ce and 1 W. Through its 6 O, W shares edges with 6 Ce, and corners with 6 Ce.", "The relaxed crystal is itself among the listed phases, one built by analogy with a form of La₆WO₁₂.", "The lowest calculated mixture of competing phases rests on the fitted energy of W, with which that metal's compounds are usually off by 0.1 eV for each of its atoms, and seldom by over 0.3. Alloys and other metal-rich compounds of W are left out in r²SCAN+U, and one of them might lower the mixture.", "The magnetic order is undecided, since the lowest states are too close to rank with confidence.", "The W ions lie on a symmetry axis and, by a rough count from the net moment, may have their d level partly filled. Uniform strains that split it led to no clearly lower state, but no run started from a Jahn–Teller distortion that alternates from ion to ion. So r²SCAN+U could have missed a gap that needs such a distortion, or an order of the orbitals or charges.", "Occupations of the f and d shells' natural orbitals, out of 1 for each spin, with U = 1 eV on Ce and 3 eV on W: Ce, majority 0.83, 0.06, 0.03 × 2, 0.02 × 2, 0.01 and minority 0.05, 0.02 × 3, 0.01 × 3; W, majority 0.96, 0.38 × 2, 0.27 × 2 and minority 0.36 × 2, 0.25 × 2, 0.19.", "Any gap is under 0.05 eV. Its Fermi level lies less than 0.1 eV below a gap of about 1.1 eV, with 1 hole between them for every 19 atoms.", "The crystal comes out as a metal with its U, which suits insulators: a U favours moments, and an order of charges or orbitals that would open a gap can be missed."]}, "run_times": {"relaxation_and_ground_state": ["The learned potential PET-MAD, first guess at the structure, which DFT may not use (19 atoms): 20 s on 4 vCPUs (Intel Xeon).", "r²SCAN+U single point, 11 runs (19 atoms): from 31 s (3×3×3 k-mesh, spin-polarised, light settings) to 5.8 min (54 k-points, spin-polarised) on 4 vCPUs (AMD EPYC), summing to 25 min.", "r²SCAN+U single point, 32 runs (spin-polarised): from 63 s (19 atoms, 81 k-points, light settings) to 14 min (19 atoms, 54 k-points) on 16 vCPUs (AMD EPYC), summing to 2.0 h.", "r²SCAN+U single point (38 atoms, 160 k-points, spin-polarised): 28 min on 32 vCPUs (Intel Xeon).", "r²SCAN+U search for the lowest filling of the orbitals, 2 runs (19 atoms, 3×3×3 k-mesh, spin-polarised, light settings): 2.0 to 18 min each on 4 vCPUs (AMD EPYC).", "r²SCAN+U single point, with its SCF unconverged, 2 runs (19 atoms, 54 k-points, spin-polarised): 5.9 to 6.1 min each on 4 vCPUs (AMD EPYC).", "r²SCAN+U relaxation, 2 runs (19 atoms, spin-polarised): 4.7 min (162 k-points, 2 steps) and 16 min (160 k-points, 8 steps) on 16 vCPUs (AMD EPYC).", "r²SCAN+U relaxation (19 atoms, 150 k-points, spin-polarised, 23 steps): 53 min on 32 vCPUs (AMD EPYC).", "r²SCAN+U relaxation, with its SCF unconverged (19 atoms, 150 k-points, spin-polarised, 16 steps): 32 min on 16 vCPUs (AMD EPYC).", "r²SCAN+U single point with band energies, 2 runs (19 atoms, 320 k-points, spin-polarised): 1.9 min (bands at 38 k-points) and 2.2 min (bands at 138 k-points) on 16 vCPUs (AMD EPYC).", "r²SCAN+U single point with density of states (19 atoms, 81 k-points, 648-point k-mesh for the density of states, spin-polarised): 51 s on 16 vCPUs (AMD EPYC).", "r²SCAN+U+SOC single point with density of states (19 atoms, 81 k-points, 648-point k-mesh for the density of states): 8.8 min on 16 vCPUs (AMD EPYC).", "Together these used 97 vCPU-hours."]}}